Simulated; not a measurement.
{"formula": "Cu5ZnIn2", "space_group": "P4/mmm", "property": "plasma frequency and Fermi velocity", "method": {"name": "r²SCAN", "program": "The DFT code and BoltzTraP2 26.3.1", "known_error": "In our tests on 28 metals, its plasma frequencies missed the measured ones by 13% in the median and were mostly too high, most of all in the magnets Fe and FeSn, at 1.7 and 2.6 times the measured."}, "notes": ["BoltzTraP2 interpolated the bands from 1056 irreducible k-points. The sums over the Fermi surface are at 300 K, without spin–orbit coupling. The plasma frequency is Drude's, unscreened. All electrons are taken to have one mean free path λ, which isn't calculated. Correlations that make electrons heavier are left out."], "values": {"plasma_frequency_eV": 8.51, "rms_fermi_velocity_1e5_m_per_s": 13.2, "resistivity_times_mean_free_path_1e-16_ohm_m2": 9.1, "lowest_plasma_frequency_eV": 8.21, "highest_plasma_frequency_eV": 8.65, "resistivity_times_mean_free_path_along_best_axis_1e-16_ohm_m2": 8.8, "resistivity_times_mean_free_path_along_worst_axis_1e-16_ohm_m2": 9.78}, "structure": {"cell": {"a": 4.311, "c": 6.09}, "sites": [["Cu", "1a", 0, 0, 0], ["Cu", "4i", 0, 0.5, 0.2472], ["Zn", "1d", 0.5, 0.5, 0.5], ["In", "1b", 0, 0, 0.5], ["In", "1c", 0.5, 0.5, 0]], "relaxed_in": "r²SCAN", "starting_structure": "a calculated one from the Open Quantum Materials Database"}, "ground_state": {"method": "r²SCAN", "program": "dft", "energy_above_hull_meV_per_atom": 79, "magnetic_order": "none"}, "notes_on_the_results": {"notes": ["The plasma frequency is 8.65 eV in the ab plane and 8.21 along c, with a root mean square of 8.51. On their own k-mesh, these sums have 0.22 states per eV and atom at the Fermi level.", "The resistivity times λ is 8.80 × 10⁻¹⁶ Ω m² in the ab plane and 9.78 along c, with a harmonic mean of 9.10."]}, "run_times": {"this_property": ["r²SCAN single point with band energies, 2 runs (8 atoms, 392 k-points): 20 s (bands at 75 k-points) and 23 s (bands at 180 k-points) on 4 vCPUs (Intel Xeon).", "r²SCAN single point with band energies, 5 runs (8 atoms, 392 k-points): from 8 s (bands at 432 k-points) to 24 s (bands at 320 k-points) on 16 vCPUs, summing to 62 s.", "BoltzTraP2, band interpolation and Boltzmann transport, 4 runs (8 atoms): from 11 s (5 bands, 75 irreducible k-points) to 26 s (6 bands, 1,056 irreducible k-points) on 4 vCPUs (AMD EPYC), summing to 63 s.", "Together these used 24 vCPU-minutes."]}}